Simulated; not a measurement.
{"formula": "Sr2Au", "space_group": "Pnnm", "property": "orbital make-up of the electronic states", "method": {"name": "r²SCAN, with Löwdin's projections of the states", "program": "our DFT code", "known_error": "In our tests on 61 crystals, our DFT code and VASP agreed within 0.05 eV on a centre and 1 point on a share nine times in ten, but another choice of orbitals often changes a share by 10 to 60% of itself, and typically moves a centre by 0.1 eV, or by 0.3 for an early metal's d and 0.7 for a metal's p."}, "notes": ["Our DFT code projects the states on free atoms' orbitals, made orthogonal by Löwdin's method, and our own script averages over energy, so counts and shares are approximate.", "A shell's centre is the mean energy of the middle 80% of its filled states, over all its element's atoms, and its marks are the means around their 10% and 90% points. Its count includes its share of the bonds, so a formally empty shell has one too.", "Energies are from the Fermi level, and states are counted down to −12 eV. A shell may have gaps between its marks, so its centre is a mean and needn't be a level. Weight in a distant band can pull a mark far out, and the centre too.", "Densities of states are of both spins, and are converged to about 5%, except beside narrow peaks and in dips. Those at the Fermi level are averaged over about 0.1 eV, so beside a steep edge they take in its tail.", "The rest of the states lies in shells that aren't named, such as most elements' outer s, or in no orbital, as between the atoms. Most metals' empty p shells aren't projected on, so their neighbours' counts and shares take in part of that weight.", "The empty d shell of Sr is projected on for the shares, and not for the counts.", "The d shell of Sr is wide enough to take in part of the neighbours' states, so its weight at the Fermi level can be too high.", "These states are calculated without spin–orbit coupling, which would split Au 5d."], "values": {"filled_shells": {"Au 5d": {"electrons_per_atom": 9.9, "centre_eV": -4.93, "lower_mark_eV": -5.1, "upper_mark_eV": -4.8}}, "states_at_the_fermi_level_per_eV_per_atom": 0.55, "mean_states_per_eV_per_atom_in_ranges_from_the_fermi_level": {"−1.5 to 0 eV": 0.59, "−0.3 to 0 eV": 0.5, "0 to 0.3 eV": 0.71, "0 to 1.5 eV": 1.09}, "shares_at_the_fermi_level_percent": {"Sr 4d": 64, "Au 5d": 1, "the rest": 35}, "states_at_the_fermi_level_per_eV_per_atom_of_its_element": {"Sr 4d": 0.53, "Au 5d": 0.018}}, "structure": {"cell": {"a": 7.273, "b": 7.548, "c": 4.551}, "sites": [["Sr", "4g", 0.2673, 0.3262, 0], ["Au", "2a", 0, 0, 0]], "relaxed_in": "r²SCAN", "starting_structure": "a calculated one from the Alexandria database"}, "ground_state": {"method": "r²SCAN", "program": "our DFT code", "energy_above_hull_meV_per_atom": 2, "magnetic_order": "none"}, "notes_on_the_results": {"notes": ["Within 1.5 eV of the Fermi level the density of states, per eV and atom and averaged over about 0.1 eV, is highest (1.39) at +1.20 eV. Within 1.5 eV of the Fermi level it is lowest (0.28) at −0.80 eV."]}, "run_times": {"this_property": ["Our DFT code, r²SCAN single point with density of states, 2 runs (6 atoms, 200 k-points, 1,215-point k-mesh for the density of states): 18 to 21 s each on 16 vCPUs (AMD EPYC).", "Of these, the runs added for the analysis of the shells (methods run: r²SCAN) used 4.8 vCPU-minutes.", "Of these, the runs added for the analysis of the Fermi level (methods run: r²SCAN) used 5.6 vCPU-minutes.", "A calculation may also rest on runs that weren't added for it."]}}